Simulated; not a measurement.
{"formula": "Fe2NiRh9", "space_group": "P4/mmm", "property": "plasma frequency and Fermi velocity", "method": {"name": "r²SCAN", "program": "The DFT code and BoltzTraP2 26.3.1", "known_error": "In our tests on 28 metals, its plasma frequencies missed the measured ones by 13% in the median and were mostly too high, most of all in the magnets Fe and FeSn, at 1.7 and 2.6 times the measured."}, "notes": ["BoltzTraP2 interpolated the bands from 7992 irreducible k-points. The sums over the Fermi surface are at 300 K, without spin–orbit coupling. The plasma frequency is Drude's, unscreened. All electrons are taken to have one mean free path λ, which isn't calculated. Correlations that make electrons heavier are left out.", "These are the figures of the magnetic order that is given, and can change much with that order.", "The remaining notes are on the crystal's structure and ground state.", "r²SCAN puts the magnetic metals Cr, Fe and Co too low in energy beside many of their compounds, so one that has been made can seem unstable, most of all where that element is among its competing phases.", "r²SCAN can give a metal moments that are too large, or that the real one lacks, and can choose the wrong order."], "caution": "The crystal's structure or ground state is in some doubt; see the notes after the results.", "values": {"plasma_frequency_eV": 4.01, "rms_fermi_velocity_1e5_m_per_s": 2.91, "resistivity_times_mean_free_path_1e-16_ohm_m2": 9.93, "lowest_plasma_frequency_eV": 2.93, "highest_plasma_frequency_eV": 4.45, "resistivity_times_mean_free_path_along_best_axis_1e-16_ohm_m2": 8.21, "resistivity_times_mean_free_path_along_worst_axis_1e-16_ohm_m2": 17.1}, "structure": {"cell": {"a": 3.767, "c": 11.298}, "sites": [["Fe", "2g", 0, 0, 0.3333], ["Ni", "1a", 0, 0, 0], ["Rh", "1c", 0.5, 0.5, 0], ["Rh", "2e", 0, 0.5, 0.5], ["Rh", "2h", 0.5, 0.5, 0.3329], ["Rh", "4i", 0, 0.5, 0.1646]], "relaxed_in": "r²SCAN", "starting_structure": "a calculated one from the Alexandria database"}, "ground_state": {"method": "r²SCAN", "program": "dft", "energy_above_hull_meV_per_atom": 30, "magnetic_order": "antiferromagnetic", "kind_of_order_is_decided_in_this_method": false}, "notes_on_the_results": {"notes": ["The plasma frequency is 4.45 eV in the ab plane and 2.93 along c, with a root mean square of 4.01. On their own k-mesh, these sums have 0.97 states per eV and atom at the Fermi level.", "The resistivity times λ is 8.21 × 10⁻¹⁶ Ω m² in the ab plane and 17.1 along c, with a harmonic mean of 9.93.", "The remaining notes are on the crystal's structure and ground state.", "The magnetic order is undecided, since the lowest states are too close to rank with confidence."]}, "run_times": {"this_property": ["r²SCAN single point with band energies, 77 runs (24 atoms, 392 k-points, spin-polarised): from 37 s (bands at 42 k-points) to 3.7 min (bands at 209 k-points) on 16 vCPUs, summing to 2.5 h.", "BoltzTraP2, band interpolation and Boltzmann transport, 6 runs (24 atoms, 56 bands): from 6 s (42 irreducible k-points) to 95 s (2,925 irreducible k-points) on 4 vCPUs (Intel Xeon), summing to 2.6 min.", "BoltzTraP2, band interpolation and Boltzmann transport (24 atoms, 56 bands, 7,992 irreducible k-points): 6.5 min on 32 vCPUs (Intel Xeon).", "Together these used 43 vCPU-hours."]}}